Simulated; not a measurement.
{"material": "amorphous Si₀.₉La₀.₁O₁.₆₇N₀.₁₉ on GaN", "family": "amorphous insulators on GaN and silicon carbide", "design": {"channel": "GaN", "host": "Si", "guest": "La", "share": 0.1, "nitrogen": 0.1}, "what": "one periodic stack of amorphous Si₀.₉La₀.₁O₁.₆₇N₀.₁₉ and GaN(0001), with two interfaces", "formula": "Ga120La4H18N128O79Si38", "method": "Quenched from the melt with the learned potential PET-MAD, and partly relaxed in r²SCAN with the channel's inner planes held. The barriers use this stack's line-up, HSE06 edges for the channel, and dielectric-dependent PBE0 edges for the vibrating glass. The channel is two mirrored halves, whose backs are capped with hydrogen and face each other across a gap.", "check_against_measurements": {"summary": "Barriers for holes were compared with 18 photoemission values from three groups, mostly of simple oxides on GaN. A change of insulator within one group's values was 0.63 eV off, against 1.03 eV for predicting no change, but among the metal oxides alone it was hardly better than predicting no change. Barriers for electrons failed the same check (1.6 eV off, no better than no change), and oxynitrides, the interface's own dipole and the other properties are unchecked.", "properties": {"barrier for holes": {"bar": "missed, with an error in a change of 0.63 eV, where 0.5 was allowed and predicting no change gives 1.03", "least_change_taken_as_resolved": "0.65 eV"}}, "failed": {"barrier for electrons": "an error in a change of 1.63 eV, against a bar of 0.50 and 1.60 for predicting no change"}}, "known_limit": "Against 12 measured cases on GaN and SiC, ten of this method's conduction edges were within about 0.8 eV, as often high as low. MgO's was about 3 eV too low, and that of an oxide of Al and Ti 1.5 eV too high. So a change in the barrier for electrons between insulators was no better than predicting none.", "caveats": ["By our own rule, a cell is partly crystallised if its cations' strongest Bragg peak is over half a perfect crystal's. Glassy ones have 0.15 to 0.4 of it, and some lie between.", "The hybrid's gaps of these glasses can miss those of real films by about 2 eV either way. Silica's is 9.9 eV against a measured 8.9 (Afanas'ev and Stesmans, 2000), and MgO's barriers on GaN are 2.3 eV for holes and 0.1 for electrons, against a measured 1.2 and 2.8 (Supardan and colleagues, 2019)."], "against_photoemission": "This very pair wasn't compared. In the check's SiO₂ on GaN, the barrier for holes is within 0.1 eV of the median of 2 series of measurements (whose values span 1.2 eV). Nitrogen moves the valence edge, and this design may miss by another amount.", "quench_ps": 13.8, "partly_crystallised": false, "strongest_bragg_peak_of_the_cations": 0.175, "barriers_ev": {"electrons": 4.045, "holes": 0.309}, "r2scan_gap_at_one_k_point_ev": 0.651, "largest_force_left_ev_angstrom": 0.073, "structure_from_learned_potential": {"lattice_angstrom": [[9.567, 5.524, 0.0], [-9.567, 5.524, 0.0], [0.0, 0.0, 47.216]], "sites_fractional": [["Ga", 0.9992, 0.5062, 0.5923], ["Ga", 0.1664, 0.8342, 0.5943], ["Ga", 0.9971, 0.001, 0.5942], ["Ga", 0.1578, 0.3295, 0.5957], ["Ga", 0.3301, 0.6614, 0.5941], ["Ga", 0.3205, 0.1714, 0.5984], ["Ga", 0.4911, 0.5, 0.5895], ["Ga", 0.66, 0.8324, 0.5945], ["Ga", 0.503, 0.0011, 0.5956], ["Ga", 0.6713, 0.3393, 0.5954], ["Ga", 0.8386, 0.6777, 0.5934], ["Ga", 0.8301, 0.1669, 0.5877], ["N", 0.1705, 0.6701, 0.5797], ["N", 0.3368, 0.0085, 0.5839], ["N", 0.1612, 0.1685, 0.5797], ["N", 0.3238, 0.4921, 0.5791], ["N", 0.4962, 0.8321, 0.5807], ["N", 0.4973, 0.3332, 0.5837], ["N", 0.6616, 0.6667, 0.5815], ["N", 0.8257, 0.9962, 0.5806], ["N", 0.6641, 0.1701, 0.5802], ["N", 0.8318, 0.5081, 0.5804], ["N", 0.005, 0.8406, 0.5791], ["N", 0.9946, 0.3344, 0.5794], ["Ga", 0.1679, 0.6678, 0.5389], ["Ga", 0.3337, 0.0017, 0.5408], ["Ga", 0.1666, 0.1673, 0.5394], ["Ga", 0.3307, 0.4987, 0.5383], ["Ga", 0.4992, 0.8331, 0.5394], ["Ga", 0.4988, 0.3313, 0.54], ["Ga", 0.6669, 0.6674, 0.5389], ["Ga", 0.8331, 0.9984, 0.5386], ["Ga", 0.6649, 0.1668, 0.5386], ["Ga", 0.8332, 0.5011, 0.5392], ["Ga", 0.0017, 0.8349, 0.5387], ["Ga", 0.0013, 0.3346, 0.5383], ["N", 0.0, 0.5, 0.5257], ["N", 0.1667, 0.8333, 0.5257], ["N", 0.0, 0.0, 0.5257], ["N", 0.1667, 0.3333, 0.5257], ["N", 0.3333, 0.6667, 0.5257], ["N", 0.3333, 0.1667, 0.5257], ["N", 0.5, 0.5, 0.5257], ["N", 0.6667, 0.8333, 0.5257], ["N", 0.5, 0.0, 0.5257], ["N", 0.6667, 0.3333, 0.5257], ["N", 0.8333, 0.6667, 0.5257], ["N", 0.8333, 0.1667, 0.5257], ["Ga", 0.0, 0.5, 0.4842], ["Ga", 0.1667, 0.8333, 0.4842], ["Ga", 0.0, 0.0, 0.4842], ["Ga", 0.1667, 0.3333, 0.4842], ["Ga", 0.3333, 0.6667, 0.4842], ["Ga", 0.3333, 0.1667, 0.4842], ["Ga", 0.5, 0.5, 0.4842], ["Ga", 0.6667, 0.8333, 0.4842], ["Ga", 0.5, 0.0, 0.4842], ["Ga", 0.6667, 0.3333, 0.4842], ["Ga", 0.8333, 0.6667, 0.4842], ["Ga", 0.8333, 0.1667, 0.4842], ["N", 0.1667, 0.6667, 0.4707], ["N", 0.3333, 1.0, 0.4707], ["N", 0.1667, 0.1667, 0.4707], ["N", 0.3333, 0.5, 0.4707], ["N", 0.5, 0.8333, 0.4707], ["N", 0.5, 0.3333, 0.4707], ["N", 0.6667, 0.6667, 0.4707], ["N", 0.8333, 1.0, 0.4707], ["N", 0.6667, 0.1667, 0.4707], ["N", 0.8333, 0.5, 0.4707], ["N", 0.0, 0.8333, 0.4707], ["N", 1.0, 0.3333, 0.4707], ["Ga", 0.1667, 0.6667, 0.4292], ["Ga", 0.3333, 1.0, 0.4292], ["Ga", 0.1667, 0.1667, 0.4292], ["Ga", 0.3333, 0.5, 0.4292], ["Ga", 0.5, 0.8333, 0.4292], ["Ga", 0.5, 0.3333, 0.4292], ["Ga", 0.6667, 0.6667, 0.4292], ["Ga", 0.8333, 1.0, 0.4292], ["Ga", 0.6667, 0.1667, 0.4292], ["Ga", 0.8333, 0.5, 0.4292], ["Ga", 0.0, 0.8333, 0.4292], ["Ga", 1.0, 0.3333, 0.4292], ["N", 0.0, 0.5, 0.4157], ["N", 0.1667, 0.8333, 0.4157], ["N", 0.0, 0.0, 0.4157], ["N", 0.1667, 0.3333, 0.4157], ["N", 0.3333, 0.6667, 0.4157], ["N", 0.3333, 0.1667, 0.4157], ["N", 0.5, 0.5, 0.4157], ["N", 0.6667, 0.8333, 0.4157], ["N", 0.5, 0.0, 0.4157], ["N", 0.6667, 0.3333, 0.4157], ["N", 0.8333, 0.6667, 0.4157], ["N", 0.8333, 0.1667, 0.4157], ["Ga", 0.0, 0.5, 0.3742], ["Ga", 0.1667, 0.8333, 0.3742], ["Ga", 0.0, 0.0, 0.3742], ["Ga", 0.1667, 0.3333, 0.3742], ["Ga", 0.3333, 0.6667, 0.3742], ["Ga", 0.3333, 0.1667, 0.3742], ["Ga", 0.5, 0.5, 0.3742], ["Ga", 0.6667, 0.8333, 0.3742], ["Ga", 0.5, 0.0, 0.3742], ["Ga", 0.6667, 0.3333, 0.3742], ["Ga", 0.8333, 0.6667, 0.3742], ["Ga", 0.8333, 0.1667, 0.3742], ["N", 0.1667, 0.6667, 0.3607], ["N", 0.3333, 1.0, 0.3607], ["N", 0.1667, 0.1667, 0.3607], ["N", 0.3333, 0.5, 0.3607], ["N", 0.5, 0.8333, 0.3607], ["N", 0.5, 0.3333, 0.3607], ["N", 0.6667, 0.6667, 0.3607], ["N", 0.8333, 1.0, 0.3607], ["N", 0.6667, 0.1667, 0.3607], ["N", 0.8333, 0.5, 0.3607], ["N", 0.0, 0.8333, 0.3607], ["N", 1.0, 0.3333, 0.3607], ["H", 0.3333, 1.0, 0.3391], ["H", 0.1667, 0.1667, 0.3391], ["H", 0.3333, 0.5, 0.3391], ["H", 0.5, 0.8333, 0.3391], ["H", 0.6667, 0.6667, 0.3391], ["H", 0.6667, 0.1667, 0.3391], ["H", 0.8333, 0.5, 0.3391], ["H", 0.0, 0.8333, 0.3391], ["H", 1.0, 0.3333, 0.3391], ["Ga", 0.0079, 0.4994, 0.0006], ["Ga", 0.1627, 0.8252, 0.0003], ["Ga", 0.0109, 0.0034, 0.9975], ["Ga", 0.1794, 0.3375, 0.002], ["Ga", 0.3444, 0.6686, 0.0012], ["Ga", 0.3335, 0.1601, 0.0012], ["Ga", 0.507, 0.5028, 0.0034], ["Ga", 0.6776, 0.8418, 0.9968], ["Ga", 0.5089, 0.0058, 0.0019], ["Ga", 0.6748, 0.3342, 0.0047], ["Ga", 0.8337, 0.6649, 0.9999], ["Ga", 0.8478, 0.1719, 0.999], ["N", 0.1755, 0.6661, 0.0138], ["N", 0.3334, 0.9938, 0.0136], ["N", 0.173, 0.1668, 0.0141], ["N", 0.3434, 0.5039, 0.0164], ["N", 0.5111, 0.8398, 0.0126], ["N", 0.5032, 0.3303, 0.0129], ["N", 0.6717, 0.6727, 0.013], ["N", 0.8443, 0.0041, 0.0121], ["N", 0.6811, 0.172, 0.0147], ["N", 0.8391, 0.5006, 0.0149], ["N", 0.9991, 0.8333, 0.0134], ["N", 0.0111, 0.3365, 0.0138], ["Ga", 0.168, 0.6667, 0.0551], ["Ga", 0.3326, 0.9982, 0.0552], ["Ga", 0.1663, 0.1659, 0.0553], ["Ga", 0.3338, 0.5005, 0.0565], ["Ga", 0.5022, 0.8338, 0.0546], ["Ga", 0.4995, 0.3325, 0.0558], ["Ga", 0.6684, 0.6692, 0.0549], ["Ga", 0.8352, 0.0004, 0.0539], ["Ga", 0.6694, 0.1669, 0.0559], ["Ga", 0.8352, 0.5013, 0.0559], ["Ga", 0.9998, 0.8342, 0.0546], ["Ga", 0.001, 0.3336, 0.0551], ["N", 0.0, 0.5, 0.0686], ["N", 0.1667, 0.8333, 0.0686], ["N", 0.0, 0.0, 0.0686], ["N", 0.1667, 0.3333, 0.0686], ["N", 0.3333, 0.6667, 0.0686], ["N", 0.3333, 0.1667, 0.0686], ["N", 0.5, 0.5, 0.0686], ["N", 0.6667, 0.8333, 0.0686], ["N", 0.5, 0.0, 0.0686], ["N", 0.6667, 0.3333, 0.0686], ["N", 0.8333, 0.6667, 0.0686], ["N", 0.8333, 0.1667, 0.0686], ["Ga", 0.0, 0.5, 0.11], ["Ga", 0.1667, 0.8333, 0.11], ["Ga", 0.0, 0.0, 0.11], ["Ga", 0.1667, 0.3333, 0.11], ["Ga", 0.3333, 0.6667, 0.11], ["Ga", 0.3333, 0.1667, 0.11], ["Ga", 0.5, 0.5, 0.11], ["Ga", 0.6667, 0.8333, 0.11], ["Ga", 0.5, 0.0, 0.11], ["Ga", 0.6667, 0.3333, 0.11], ["Ga", 0.8333, 0.6667, 0.11], ["Ga", 0.8333, 0.1667, 0.11], ["N", 0.1667, 0.6667, 0.1236], ["N", 0.3333, 1.0, 0.1236], ["N", 0.1667, 0.1667, 0.1236], ["N", 0.3333, 0.5, 0.1236], ["N", 0.5, 0.8333, 0.1236], ["N", 0.5, 0.3333, 0.1236], ["N", 0.6667, 0.6667, 0.1236], ["N", 0.8333, 1.0, 0.1236], ["N", 0.6667, 0.1667, 0.1236], ["N", 0.8333, 0.5, 0.1236], ["N", 0.0, 0.8333, 0.1236], ["N", 1.0, 0.3333, 0.1236], ["Ga", 0.1667, 0.6667, 0.165], ["Ga", 0.3333, 1.0, 0.165], ["Ga", 0.1667, 0.1667, 0.165], ["Ga", 0.3333, 0.5, 0.165], ["Ga", 0.5, 0.8333, 0.165], ["Ga", 0.5, 0.3333, 0.165], ["Ga", 0.6667, 0.6667, 0.165], ["Ga", 0.8333, 1.0, 0.165], ["Ga", 0.6667, 0.1667, 0.165], ["Ga", 0.8333, 0.5, 0.165], ["Ga", 0.0, 0.8333, 0.165], ["Ga", 1.0, 0.3333, 0.165], ["N", 0.0, 0.5, 0.1786], ["N", 0.1667, 0.8333, 0.1786], ["N", 0.0, 0.0, 0.1786], ["N", 0.1667, 0.3333, 0.1786], ["N", 0.3333, 0.6667, 0.1786], ["N", 0.3333, 0.1667, 0.1786], ["N", 0.5, 0.5, 0.1786], ["N", 0.6667, 0.8333, 0.1786], ["N", 0.5, 0.0, 0.1786], ["N", 0.6667, 0.3333, 0.1786], ["N", 0.8333, 0.6667, 0.1786], ["N", 0.8333, 0.1667, 0.1786], ["Ga", 0.0, 0.5, 0.22], ["Ga", 0.1667, 0.8333, 0.22], ["Ga", 0.0, 0.0, 0.22], ["Ga", 0.1667, 0.3333, 0.22], ["Ga", 0.3333, 0.6667, 0.22], ["Ga", 0.3333, 0.1667, 0.22], ["Ga", 0.5, 0.5, 0.22], ["Ga", 0.6667, 0.8333, 0.22], ["Ga", 0.5, 0.0, 0.22], ["Ga", 0.6667, 0.3333, 0.22], ["Ga", 0.8333, 0.6667, 0.22], ["Ga", 0.8333, 0.1667, 0.22], ["N", 0.1667, 0.6667, 0.2336], ["N", 0.3333, 1.0, 0.2336], ["N", 0.1667, 0.1667, 0.2336], ["N", 0.3333, 0.5, 0.2336], ["N", 0.5, 0.8333, 0.2336], ["N", 0.5, 0.3333, 0.2336], ["N", 0.6667, 0.6667, 0.2336], ["N", 0.8333, 1.0, 0.2336], ["N", 0.6667, 0.1667, 0.2336], ["N", 0.8333, 0.5, 0.2336], ["N", 0.0, 0.8333, 0.2336], ["N", 1.0, 0.3333, 0.2336], ["H", 0.3333, 1.0, 0.2552], ["H", 0.1667, 0.1667, 0.2552], ["H", 0.3333, 0.5, 0.2552], ["H", 0.5, 0.8333, 0.2552], ["H", 0.6667, 0.6667, 0.2552], ["H", 0.6667, 0.1667, 0.2552], ["H", 0.8333, 0.5, 0.2552], ["H", 0.0, 0.8333, 0.2552], ["H", 1.0, 0.3333, 0.2552], ["O", 0.6975, 0.7784, 0.9065], ["O", 0.1893, 0.5493, 0.6692], ["O", 0.6747, 0.529, 0.9118], ["O", 0.6004, 0.3453, 0.8105], ["O", 0.3827, 0.6263, 0.6282], ["Si", 0.9164, 0.8739, 0.8444], ["Si", 0.4508, 0.9355, 0.9079], ["O", 0.4932, 0.9978, 0.7147], ["O", 0.29, 0.3526, 0.8736], ["Si", 0.1241, 0.1181, 0.652], ["O", 0.6367, 0.2108, 0.6794], ["N", 0.8119, 0.6084, 0.961], ["O", 0.433, 0.5982, 0.7481], ["Si", 0.8197, 0.122, 0.7483], ["O", 0.5755, 0.0025, 0.6309], ["O", 0.1086, 0.0361, 0.7303], ["Si", 0.502, 0.1578, 0.9469], ["N", 0.2996, 0.7932, 0.9151], ["O", 0.5639, 0.2544, 0.7581], ["O", 0.4347, 0.3797, 0.7763], ["O", 0.9246, 0.2429, 0.8662], ["O", 0.4987, 0.8276, 0.8308], ["O", 0.2776, 0.212, 0.9196], ["Si", 0.1989, 0.0711, 0.9385], ["O", 0.2525, 0.3653, 0.9663], ["Si", 0.5859, 0.3799, 0.7778], ["O", 0.1942, 0.9953, 0.7794], ["Si", 0.9738, 0.6342, 0.9512], ["O", 0.5734, 0.9165, 0.9217], ["O", 0.852, 0.8869, 0.679], ["O", 0.162, 0.5317, 0.7512], ["O", 0.3248, 0.2459, 0.703], ["O", 0.9839, 0.7748, 0.7543], ["Si", 0.3314, 0.8708, 0.711], ["O", 0.0997, 0.7789, 0.9637], ["O", 0.7058, 0.0198, 0.7712], ["O", 0.7081, 0.3461, 0.6324], ["O", 0.2651, 0.8645, 0.6813], ["O", 0.7282, 0.8758, 0.9589], ["Si", 0.8344, 0.618, 0.6874], ["O", 0.8658, 0.7672, 0.6274], ["O", 0.1331, 0.4976, 0.8795], ["O", 0.1631, 0.9457, 0.9167], ["O", 0.359, 0.0833, 0.8206], ["O", 0.8377, 0.0613, 0.9129], ["Si", 0.2009, 0.0482, 0.8116], ["O", 0.1228, 0.3482, 0.6325], ["Si", 0.9483, 0.6426, 0.8781], ["Si", 0.3169, 0.3643, 0.8004], ["Si", 0.0617, 0.4334, 0.6494], ["O", 0.7408, 0.1811, 0.7279], ["O", 0.79, 0.8162, 0.8224], ["Si", 0.5153, 0.2124, 0.8318], ["O", 0.8106, 0.4665, 0.6827], ["O", 0.3472, 0.4862, 0.9184], ["Si", 0.6008, 0.9156, 0.655], ["N", 0.5991, 0.1231, 0.8312], ["Si", 0.3272, 0.6591, 0.7487], ["O", 0.5261, 0.5114, 0.9603], ["Si", 0.3704, 0.5077, 0.952], ["Si", 0.7087, 0.9031, 0.9264], ["Si", 0.1337, 0.8452, 0.663], ["Si", 0.5693, 0.9783, 0.847], ["Si", 0.8129, 0.6822, 0.7515], ["O", 0.0858, 0.2686, 0.9167], ["O", 0.0704, 0.9225, 0.8284], ["La", 0.6001, 0.7507, 0.792], ["O", 0.9517, 0.2608, 0.762], ["Si", 0.1653, 0.1823, 0.712], ["O", 0.8966, 0.1966, 0.9615], ["Si", 0.3581, 0.6246, 0.6623], ["Si", 0.1642, 0.8065, 0.9063], ["Si", 0.2431, 0.325, 0.9061], ["Si", 0.8787, 0.0374, 0.6909], ["Si", 0.7799, 0.7811, 0.6529], ["O", 0.5454, 0.5698, 0.872], ["N", 0.8465, 0.7084, 0.8694], ["O", 0.4542, 0.9275, 0.8735], ["O", 0.7819, 0.6162, 0.7195], ["Si", 0.8657, 0.0773, 0.8721], ["O", 0.0136, 0.5207, 0.6298], ["O", 0.3428, 0.1181, 0.9602], ["O", 0.4219, 0.5456, 0.6794], ["N", 0.7167, 0.0212, 0.6808], ["O", 0.3881, 0.6495, 0.9644], ["O", 0.6736, 0.831, 0.6373], ["La", 0.4784, 0.4653, 0.7157], ["O", 0.3243, 0.7267, 0.7184], ["O", 0.9928, 0.7319, 0.6801], ["O", 0.8755, 0.05, 0.7254], ["O", 0.7446, 0.7755, 0.7567], ["O", 0.7184, 0.5368, 0.7708], ["O", 0.8952, 0.4811, 0.8714], ["O", 0.6077, 0.3285, 0.9521], ["O", 0.0756, 0.039, 0.9602], ["O", 0.5517, 0.0733, 0.966], ["O", 0.4844, 0.2996, 0.857], ["O", 0.9913, 0.0543, 0.6303], ["Si", 0.9318, 0.2211, 0.9289], ["O", 0.4798, 0.0954, 0.9155], ["Si", 0.6592, 0.4976, 0.9452], ["O", 0.2528, 0.9053, 0.7365], ["Si", 0.7686, 0.3353, 0.6623], ["N", 0.0556, 0.1547, 0.6831], ["O", 0.2717, 0.209, 0.6338], ["O", 0.1723, 0.3062, 0.7329], ["O", 0.7034, 0.9929, 0.8643], ["O", 0.1981, 0.3875, 0.7866], ["Si", 0.9685, 0.3896, 0.8819], ["La", 0.3504, 0.6547, 0.8675], ["La", 0.498, 0.0323, 0.7746], ["O", 0.9926, 0.5066, 0.9622], ["O", 0.1421, 0.9925, 0.665], ["O", 0.2204, 0.2032, 0.8127], ["O", 0.7134, 0.6309, 0.6691], ["O", 0.3926, 0.7837, 0.7723], ["N", 0.4062, 0.4844, 0.8257], ["N", 0.9574, 0.0046, 0.8668], ["Si", 0.1258, 0.9246, 0.7491], ["O", 0.1571, 0.8092, 0.6317], ["O", 0.9092, 0.319, 0.6637], ["Si", 0.6955, 0.6511, 0.8886], ["O", 0.1127, 0.7593, 0.8729], ["Si", 0.646, 0.1033, 0.7006], ["Si", 0.4371, 0.4186, 0.8548], ["Si", 0.1166, 0.3701, 0.7573], ["O", 0.8984, 0.3331, 0.9137], ["O", 0.9983, 0.6649, 0.9159], ["O", 0.4596, 0.7948, 0.6694]]}, "structure_after_r2scan": {"lattice_angstrom": [[9.567, 5.524, 0.0], [-9.567, 5.524, 0.0], [0.0, 0.0, 47.216]], "sites_fractional": [["Ga", 0.9962, 0.5015, 0.5923], ["Ga", 0.1654, 0.8291, 0.5954], ["Ga", 0.9927, 0.997, 0.5945], ["Ga", 0.1546, 0.3261, 0.5957], ["Ga", 0.3274, 0.6565, 0.5944], ["Ga", 0.3164, 0.1671, 0.599], ["Ga", 0.4881, 0.4976, 0.5903], ["Ga", 0.6573, 0.8289, 0.5949], ["Ga", 0.5017, 0.9979, 0.5956], ["Ga", 0.6683, 0.3353, 0.5954], ["Ga", 0.8362, 0.6747, 0.5932], ["Ga", 0.8273, 0.1624, 0.5893], ["N", 0.1679, 0.6657, 0.5798], ["N", 0.3345, 0.0049, 0.5842], ["N", 0.1584, 0.1651, 0.5798], ["N", 0.3211, 0.4885, 0.5788], ["N", 0.4931, 0.8276, 0.5807], ["N", 0.4942, 0.3302, 0.5839], ["N", 0.6592, 0.6638, 0.5813], ["N", 0.8221, 0.9922, 0.5804], ["N", 0.6625, 0.1671, 0.5801], ["N", 0.829, 0.5048, 0.5804], ["N", 0.0054, 0.838, 0.5796], ["N", 0.9911, 0.3301, 0.5795], ["Ga", 0.1678, 0.6675, 0.5393], ["Ga", 0.3333, 0.0012, 0.5413], ["Ga", 0.1663, 0.1671, 0.5397], ["Ga", 0.3305, 0.4984, 0.5385], ["Ga", 0.4989, 0.8326, 0.5397], ["Ga", 0.4983, 0.3311, 0.5404], ["Ga", 0.6663, 0.667, 0.5392], ["Ga", 0.8325, 0.9983, 0.5389], ["Ga", 0.6652, 0.1666, 0.5389], ["Ga", 0.8329, 0.5008, 0.5394], ["Ga", 0.0022, 0.8349, 0.5391], ["Ga", 0.0004, 0.3336, 0.5387], ["N", 0.0, 0.5, 0.5257], ["N", 0.1667, 0.8333, 0.5257], ["N", 0.0, 0.0, 0.5257], ["N", 0.1667, 0.3333, 0.5257], ["N", 0.3333, 0.6667, 0.5257], ["N", 0.3333, 0.1667, 0.5257], ["N", 0.5, 0.5, 0.5257], ["N", 0.6667, 0.8333, 0.5257], ["N", 0.5, 0.0, 0.5257], ["N", 0.6667, 0.3333, 0.5257], ["N", 0.8333, 0.6667, 0.5257], ["N", 0.8333, 0.1667, 0.5257], ["Ga", 0.0, 0.5, 0.4842], ["Ga", 0.1667, 0.8333, 0.4842], ["Ga", 0.0, 0.0, 0.4842], ["Ga", 0.1667, 0.3333, 0.4842], ["Ga", 0.3333, 0.6667, 0.4842], ["Ga", 0.3333, 0.1667, 0.4842], ["Ga", 0.5, 0.5, 0.4842], ["Ga", 0.6667, 0.8333, 0.4842], ["Ga", 0.5, 0.0, 0.4842], ["Ga", 0.6667, 0.3333, 0.4842], ["Ga", 0.8333, 0.6667, 0.4842], ["Ga", 0.8333, 0.1667, 0.4842], ["N", 0.1667, 0.6667, 0.4707], ["N", 0.3333, 1.0, 0.4707], ["N", 0.1667, 0.1667, 0.4707], ["N", 0.3333, 0.5, 0.4707], ["N", 0.5, 0.8333, 0.4707], ["N", 0.5, 0.3333, 0.4707], ["N", 0.6667, 0.6667, 0.4707], ["N", 0.8333, 1.0, 0.4707], ["N", 0.6667, 0.1667, 0.4707], ["N", 0.8333, 0.5, 0.4707], ["N", 0.0, 0.8333, 0.4707], ["N", 1.0, 0.3333, 0.4707], ["Ga", 0.1667, 0.6667, 0.4292], ["Ga", 0.3333, 1.0, 0.4292], ["Ga", 0.1667, 0.1667, 0.4292], ["Ga", 0.3333, 0.5, 0.4292], ["Ga", 0.5, 0.8333, 0.4292], ["Ga", 0.5, 0.3333, 0.4292], ["Ga", 0.6667, 0.6667, 0.4292], ["Ga", 0.8333, 1.0, 0.4292], ["Ga", 0.6667, 0.1667, 0.4292], ["Ga", 0.8333, 0.5, 0.4292], ["Ga", 0.0, 0.8333, 0.4292], ["Ga", 1.0, 0.3333, 0.4292], ["N", 0.0, 0.5, 0.4157], ["N", 0.1667, 0.8333, 0.4157], ["N", 0.0, 0.0, 0.4157], ["N", 0.1667, 0.3333, 0.4157], ["N", 0.3333, 0.6667, 0.4157], ["N", 0.3333, 0.1667, 0.4157], ["N", 0.5, 0.5, 0.4157], ["N", 0.6667, 0.8333, 0.4157], ["N", 0.5, 0.0, 0.4157], ["N", 0.6667, 0.3333, 0.4157], ["N", 0.8333, 0.6667, 0.4157], ["N", 0.8333, 0.1667, 0.4157], ["Ga", 0.0, 0.5, 0.3742], ["Ga", 0.1667, 0.8333, 0.3742], ["Ga", 0.0, 0.0, 0.3742], ["Ga", 0.1667, 0.3333, 0.3742], ["Ga", 0.3333, 0.6667, 0.3742], ["Ga", 0.3333, 0.1667, 0.3742], ["Ga", 0.5, 0.5, 0.3742], ["Ga", 0.6667, 0.8333, 0.3742], ["Ga", 0.5, 0.0, 0.3742], ["Ga", 0.6667, 0.3333, 0.3742], ["Ga", 0.8333, 0.6667, 0.3742], ["Ga", 0.8333, 0.1667, 0.3742], ["N", 0.1667, 0.6667, 0.3607], ["N", 0.3333, 1.0, 0.3607], ["N", 0.1667, 0.1667, 0.3607], ["N", 0.3333, 0.5, 0.3607], ["N", 0.5, 0.8333, 0.3607], ["N", 0.5, 0.3333, 0.3607], ["N", 0.6667, 0.6667, 0.3607], ["N", 0.8333, 1.0, 0.3607], ["N", 0.6667, 0.1667, 0.3607], ["N", 0.8333, 0.5, 0.3607], ["N", 0.0, 0.8333, 0.3607], ["N", 1.0, 0.3333, 0.3607], ["H", 0.3333, 1.0, 0.3391], ["H", 0.1667, 0.1667, 0.3391], ["H", 0.3333, 0.5, 0.3391], ["H", 0.5, 0.8333, 0.3391], ["H", 0.6667, 0.6667, 0.3391], ["H", 0.6667, 0.1667, 0.3391], ["H", 0.8333, 0.5, 0.3391], ["H", 0.0, 0.8333, 0.3391], ["H", 1.0, 0.3333, 0.3391], ["Ga", 0.0051, 0.4994, 1.0], ["Ga", 0.1577, 0.8245, 0.9997], ["Ga", 0.0071, 0.0036, 0.9975], ["Ga", 0.1763, 0.3373, 0.0019], ["Ga", 0.3413, 0.6695, 0.0007], ["Ga", 0.3305, 0.1599, 0.0001], ["Ga", 0.5041, 0.5033, 0.0025], ["Ga", 0.675, 0.8425, 0.9967], ["Ga", 0.5057, 0.0069, 0.001], ["Ga", 0.6734, 0.3338, 0.0045], ["Ga", 0.8299, 0.6641, 0.9995], ["Ga", 0.8449, 0.1721, 0.9987], ["N", 0.1727, 0.6667, 0.0135], ["N", 0.3297, 0.9939, 0.0131], ["N", 0.1715, 0.1671, 0.014], ["N", 0.3416, 0.5045, 0.0161], ["N", 0.5086, 0.8409, 0.0124], ["N", 0.5014, 0.3305, 0.0123], ["N", 0.6685, 0.6726, 0.013], ["N", 0.8417, 0.0047, 0.0123], ["N", 0.6786, 0.171, 0.0147], ["N", 0.8375, 0.5007, 0.0149], ["N", 0.9952, 0.8335, 0.0136], ["N", 0.0087, 0.3369, 0.0138], ["Ga", 0.1676, 0.6668, 0.0548], ["Ga", 0.332, 0.9982, 0.0547], ["Ga", 0.1663, 0.1659, 0.055], ["Ga", 0.3338, 0.5007, 0.0562], ["Ga", 0.5019, 0.8342, 0.0543], ["Ga", 0.4991, 0.3326, 0.0554], ["Ga", 0.668, 0.6691, 0.0546], ["Ga", 0.835, 0.0006, 0.0538], ["Ga", 0.6691, 0.1667, 0.0557], ["Ga", 0.8351, 0.5013, 0.0558], ["Ga", 0.9991, 0.8341, 0.0545], ["Ga", 0.0007, 0.3338, 0.0549], ["N", 0.0, 0.5, 0.0686], ["N", 0.1667, 0.8333, 0.0686], ["N", 0.0, 0.0, 0.0686], ["N", 0.1667, 0.3333, 0.0686], ["N", 0.3333, 0.6667, 0.0686], ["N", 0.3333, 0.1667, 0.0686], ["N", 0.5, 0.5, 0.0686], ["N", 0.6667, 0.8333, 0.0686], ["N", 0.5, 0.0, 0.0686], ["N", 0.6667, 0.3333, 0.0686], ["N", 0.8333, 0.6667, 0.0686], ["N", 0.8333, 0.1667, 0.0686], ["Ga", 0.0, 0.5, 0.11], ["Ga", 0.1667, 0.8333, 0.11], ["Ga", 0.0, 0.0, 0.11], ["Ga", 0.1667, 0.3333, 0.11], ["Ga", 0.3333, 0.6667, 0.11], ["Ga", 0.3333, 0.1667, 0.11], ["Ga", 0.5, 0.5, 0.11], ["Ga", 0.6667, 0.8333, 0.11], ["Ga", 0.5, 0.0, 0.11], ["Ga", 0.6667, 0.3333, 0.11], ["Ga", 0.8333, 0.6667, 0.11], ["Ga", 0.8333, 0.1667, 0.11], ["N", 0.1667, 0.6667, 0.1236], ["N", 0.3333, 1.0, 0.1236], ["N", 0.1667, 0.1667, 0.1236], ["N", 0.3333, 0.5, 0.1236], ["N", 0.5, 0.8333, 0.1236], ["N", 0.5, 0.3333, 0.1236], ["N", 0.6667, 0.6667, 0.1236], ["N", 0.8333, 1.0, 0.1236], ["N", 0.6667, 0.1667, 0.1236], ["N", 0.8333, 0.5, 0.1236], ["N", 0.0, 0.8333, 0.1236], ["N", 1.0, 0.3333, 0.1236], ["Ga", 0.1667, 0.6667, 0.165], ["Ga", 0.3333, 1.0, 0.165], ["Ga", 0.1667, 0.1667, 0.165], ["Ga", 0.3333, 0.5, 0.165], ["Ga", 0.5, 0.8333, 0.165], ["Ga", 0.5, 0.3333, 0.165], ["Ga", 0.6667, 0.6667, 0.165], ["Ga", 0.8333, 1.0, 0.165], ["Ga", 0.6667, 0.1667, 0.165], ["Ga", 0.8333, 0.5, 0.165], ["Ga", 0.0, 0.8333, 0.165], ["Ga", 1.0, 0.3333, 0.165], ["N", 0.0, 0.5, 0.1786], ["N", 0.1667, 0.8333, 0.1786], ["N", 0.0, 0.0, 0.1786], ["N", 0.1667, 0.3333, 0.1786], ["N", 0.3333, 0.6667, 0.1786], ["N", 0.3333, 0.1667, 0.1786], ["N", 0.5, 0.5, 0.1786], ["N", 0.6667, 0.8333, 0.1786], ["N", 0.5, 0.0, 0.1786], ["N", 0.6667, 0.3333, 0.1786], ["N", 0.8333, 0.6667, 0.1786], ["N", 0.8333, 0.1667, 0.1786], ["Ga", 0.0, 0.5, 0.22], ["Ga", 0.1667, 0.8333, 0.22], ["Ga", 0.0, 0.0, 0.22], ["Ga", 0.1667, 0.3333, 0.22], ["Ga", 0.3333, 0.6667, 0.22], ["Ga", 0.3333, 0.1667, 0.22], ["Ga", 0.5, 0.5, 0.22], ["Ga", 0.6667, 0.8333, 0.22], ["Ga", 0.5, 0.0, 0.22], ["Ga", 0.6667, 0.3333, 0.22], ["Ga", 0.8333, 0.6667, 0.22], ["Ga", 0.8333, 0.1667, 0.22], ["N", 0.1667, 0.6667, 0.2336], ["N", 0.3333, 1.0, 0.2336], ["N", 0.1667, 0.1667, 0.2336], ["N", 0.3333, 0.5, 0.2336], ["N", 0.5, 0.8333, 0.2336], ["N", 0.5, 0.3333, 0.2336], ["N", 0.6667, 0.6667, 0.2336], ["N", 0.8333, 1.0, 0.2336], ["N", 0.6667, 0.1667, 0.2336], ["N", 0.8333, 0.5, 0.2336], ["N", 0.0, 0.8333, 0.2336], ["N", 1.0, 0.3333, 0.2336], ["H", 0.3333, 1.0, 0.2552], ["H", 0.1667, 0.1667, 0.2552], ["H", 0.3333, 0.5, 0.2552], ["H", 0.5, 0.8333, 0.2552], ["H", 0.6667, 0.6667, 0.2552], ["H", 0.6667, 0.1667, 0.2552], ["H", 0.8333, 0.5, 0.2552], ["H", 0.0, 0.8333, 0.2552], ["H", 1.0, 0.3333, 0.2552], ["O", 0.6854, 0.7806, 0.9065], ["O", 0.1829, 0.5443, 0.6688], ["O", 0.6626, 0.5326, 0.9111], ["O", 0.5821, 0.3382, 0.8118], ["O", 0.378, 0.6132, 0.628], ["Si", 0.9035, 0.877, 0.8459], ["Si", 0.4313, 0.9218, 0.9089], ["O", 0.4864, 0.9875, 0.7157], ["O", 0.2771, 0.3585, 0.8729], ["Si", 0.11, 0.1056, 0.6517], ["O", 0.6257, 0.1914, 0.6785], ["N", 0.7975, 0.5985, 0.9612], ["O", 0.4202, 0.5832, 0.7469], ["Si", 0.8063, 0.1079, 0.7486], ["O", 0.5862, 0.9994, 0.6295], ["O", 0.0961, 0.011, 0.73], ["Si", 0.488, 0.1559, 0.945], ["N", 0.2794, 0.7932, 0.9191], ["O", 0.5439, 0.2235, 0.7613], ["O", 0.4222, 0.3658, 0.7755], ["O", 0.8943, 0.238, 0.8658], ["O", 0.483, 0.8336, 0.8279], ["O", 0.2613, 0.211, 0.9184], ["Si", 0.184, 0.0717, 0.9378], ["O", 0.2427, 0.364, 0.9659], ["Si", 0.5699, 0.3587, 0.7783], ["O", 0.1757, 0.98, 0.7811], ["Si", 0.961, 0.6298, 0.9511], ["O", 0.5572, 0.9115, 0.9236], ["O", 0.8402, 0.8695, 0.6797], ["O", 0.1467, 0.5108, 0.7478], ["O", 0.3116, 0.2255, 0.7029], ["O", 0.9754, 0.7521, 0.7547], ["Si", 0.3239, 0.8644, 0.713], ["O", 0.0806, 0.7763, 0.9643], ["O", 0.6868, 0.0042, 0.7705], ["O", 0.7011, 0.3341, 0.6324], ["O", 0.2546, 0.8717, 0.6843], ["O", 0.7209, 0.8769, 0.9591], ["Si", 0.8257, 0.6025, 0.6866], ["O", 0.8639, 0.7683, 0.6266], ["O", 0.1112, 0.4907, 0.877], ["O", 0.1422, 0.9442, 0.9163], ["O", 0.3426, 0.0765, 0.8226], ["O", 0.8215, 0.0628, 0.9131], ["Si", 0.1853, 0.0408, 0.8128], ["O", 0.1187, 0.3456, 0.6322], ["Si", 0.9346, 0.6447, 0.8786], ["Si", 0.3071, 0.3565, 0.7997], ["Si", 0.0544, 0.4268, 0.6494], ["O", 0.7405, 0.1752, 0.7268], ["O", 0.7753, 0.8186, 0.8241], ["Si", 0.4994, 0.2075, 0.8339], ["O", 0.7944, 0.4473, 0.6837], ["O", 0.3354, 0.4848, 0.9181], ["Si", 0.5957, 0.9068, 0.6548], ["N", 0.5837, 0.1201, 0.8349], ["Si", 0.3118, 0.6406, 0.7477], ["O", 0.5161, 0.5123, 0.96], ["Si", 0.3596, 0.5067, 0.9516], ["Si", 0.6961, 0.9037, 0.9267], ["Si", 0.1279, 0.8308, 0.6627], ["Si", 0.552, 0.9712, 0.8485], ["Si", 0.8037, 0.6618, 0.7513], ["O", 0.0713, 0.2717, 0.9159], ["O", 0.055, 0.9178, 0.8299], ["La", 0.5932, 0.7454, 0.7915], ["O", 0.9398, 0.243, 0.763], ["Si", 0.1531, 0.1603, 0.7127], ["O", 0.8849, 0.2005, 0.9613], ["Si", 0.3517, 0.6183, 0.6622], ["Si", 0.1495, 0.8063, 0.9071], ["Si", 0.2282, 0.3262, 0.9053], ["Si", 0.8671, 0.0196, 0.6921], ["Si", 0.7736, 0.7698, 0.6528], ["O", 0.5341, 0.5729, 0.8711], ["N", 0.8355, 0.7134, 0.8699], ["O", 0.4333, 0.9011, 0.8745], ["O", 0.7752, 0.6123, 0.7181], ["Si", 0.8471, 0.0751, 0.872], ["O", 0.0037, 0.5123, 0.6298], ["O", 0.3294, 0.1166, 0.959], ["O", 0.419, 0.5452, 0.68], ["N", 0.7073, 0.0054, 0.6814], ["O", 0.3774, 0.6484, 0.9639], ["O", 0.6656, 0.8182, 0.6375], ["La", 0.4627, 0.4471, 0.716], ["O", 0.3148, 0.7173, 0.7179], ["O", 0.9849, 0.7096, 0.6779], ["O", 0.8623, 0.0313, 0.7265], ["O", 0.7391, 0.7568, 0.7583], ["O", 0.7047, 0.5089, 0.7678], ["O", 0.8766, 0.4828, 0.8714], ["O", 0.5891, 0.3263, 0.9484], ["O", 0.0635, 0.0423, 0.96], ["O", 0.5448, 0.0843, 0.9661], ["O", 0.469, 0.2977, 0.8585], ["O", 0.9801, 0.0583, 0.6295], ["Si", 0.9175, 0.2232, 0.9286], ["O", 0.4655, 0.0868, 0.9143], ["Si", 0.646, 0.4954, 0.9441], ["O", 0.2482, 0.8925, 0.74], ["Si", 0.7586, 0.3202, 0.6625], ["N", 0.0443, 0.1349, 0.6838], ["O", 0.2607, 0.1972, 0.6343], ["O", 0.1591, 0.2818, 0.7341], ["O", 0.6844, 0.9794, 0.8651], ["O", 0.1909, 0.3845, 0.786], ["Si", 0.9464, 0.3872, 0.8811], ["La", 0.3239, 0.6383, 0.8607], ["La", 0.4727, 0.0044, 0.7797], ["O", 0.988, 0.5068, 0.9618], ["O", 0.1133, 0.9653, 0.6595], ["O", 0.2069, 0.1965, 0.8118], ["O", 0.7094, 0.615, 0.6665], ["O", 0.3692, 0.7562, 0.773], ["N", 0.3964, 0.4791, 0.8248], ["N", 0.9481, 0.0127, 0.867], ["Si", 0.1146, 0.9061, 0.7508], ["O", 0.1719, 0.7974, 0.6326], ["O", 0.9022, 0.3091, 0.6633], ["Si", 0.683, 0.6552, 0.8882], ["O", 0.1003, 0.7583, 0.8737], ["Si", 0.6377, 0.0899, 0.7012], ["Si", 0.4266, 0.4189, 0.8548], ["Si", 0.1033, 0.3526, 0.7569], ["O", 0.8828, 0.3347, 0.9135], ["O", 0.9822, 0.6629, 0.9162], ["O", 0.4456, 0.7912, 0.6671]]}, "definitions": "The barrier for holes is the channel's valence edge less the insulator's, and that for electrons is the insulator's conduction edge less the channel's. By our own rule, the glass's valence edge passes over one filled level for every 20 anions, which in oxides usually puts it 0.2 to 0.7 eV under the highest, and with nitrogen can put it further. Its conduction edge passes over up to as many empty levels that are spread over fewer than ten atoms.", "run_times": ["r²SCAN and HSE06 on the channel's crystal (4 atoms): 11 s on 16 vCPUs (Intel Xeon).", "melt, quench and vibrations of the glass with PET-MAD, 6 runs (114 atoms): 1,972 to 2,677 s each on 4 vCPUs (AMD EPYC).", "r²SCAN relaxation of the glass in the DFT code, 6 runs (114 atoms): 191 to 504 s each on 16 vCPUs (Intel Xeon).", "levels of the glass in the DFT code, once with HSE06 and twice with dielectric-dependent PBE0, 6 runs (114 atoms): 348 to 663 s each on 16 vCPUs (Intel Xeon).", "melt and quench of the insulator on the channel with PET-MAD, 10 runs (297 atoms): 982 to 4,004 s each on 16 vCPUs (AMD EPYC).", "r²SCAN relaxation of the stack in the DFT code, 10 runs (387 atoms): 355 to 2,331 s each on 16 vCPUs (Intel Xeon)."]}